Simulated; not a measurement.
{"formula": "PbUO2(SeO3)2", "space_group": "Pmc2_1", "property": "point defect", "of": {"defect": "interstitial Pb"}, "method": {"name": "DD-RSH-CAM supercell at one k-point, with the atoms held where r²SCAN left them after a search in PBEsol, and corrected for its size", "program": "VASP 6.6.1, with our DFT code for the band gap and the permittivities, and pydefect 0.10.1 for the correction"}, "notes": ["Charges from +4 to 0 were calculated, in a supercell of 96 atoms whose images lie 11.8 Å apart. There, at one mean-value k-point, away from Γ, VASP relaxed eleven defect structures with PBEsol, and then, with r²SCAN, the best at each charge that the defect held. A relaxation stops, often at its first step in the second functional, once it is predicted to gain under 4 meV more in the first or 8 meV in the second, and that gain is counted. One that runs out of steps may have up to 50 meV left. The size correction (after Kumagai and Oba) uses a static permittivity of 8.1 to 18.6 by axis.", "Only its likeliest places were calculated, so a lower one may have been missed. Only the nearest neighbours are listed, so longer bonds may be left out.", "The remaining notes are on the crystal's structure and ground state.", "Where empty 5f levels set the gap, that in r²SCAN can be far narrower than a hybrid functional's, and we haven't tested it against measurement.", "With spin–orbit coupling a gap in r²SCAN is usually too narrow, so it needn't be nearer the real one than the gap without."], "caution": "Some of these results are doubtful; see the notes after them.", "structure": {"cell": {"a": 11.955, "b": 5.922, "c": 11.464}, "sites": [["Pb", "2a", 0, 0.0082, 0], ["Pb", "2b", 0.5, 0.4377, 0.2003], ["U", "4c", 0.2481, 0.5039, 0.4454], ["Se", "2a", 0, 0.3531, 0.2516], ["Se", "2b", 0.5, 0.1043, 0.9326], ["Se", "4c", 0.2677, 0.1391, 0.669], ["O", "2a", 0, 0.0893, 0.1995], ["O", "2b", 0.5, 0.1993, 0.7948], ["O", "4c", 0.1073, 0.3318, 0.3503], ["O", "4c", 0.1529, 0.3249, 0.0313], ["O", "4c", 0.1652, 0.1975, 0.5692], ["O", "4c", 0.2197, 0.2508, 0.7951], ["O", "4c", 0.3463, 0.3406, 0.3589], ["O", "4c", 0.3518, 0.3509, 0.6135], ["O", "4c", 0.3902, 0.245, 0.9969]], "relaxed_in": "r²SCAN", "starting_structure": "a measured one from the Crystallography Open Database"}, "values": {"host_band_gap_eV": 5.38, "stable_charges": null, "transition_levels": [{"charges": "+4/+2", "above_valence_band_eV": null, "below_conduction_band_eV": null}, {"charges": "+2/+1", "above_valence_band_eV": null, "below_conduction_band_eV": null}, {"charges": "+1/0", "above_valence_band_eV": null, "below_conduction_band_eV": null}]}, "ground_state": {"method": "r²SCAN", "program": "our DFT code", "energy_above_hull_meV_per_atom": 0, "magnetic_order": "none"}, "notes_on_the_results": {"notes": ["VASP then ran DD-RSH-CAM on three of the defect's structures and on the perfect cell, with the atoms held. Those are the states that were stable in r²SCAN or might become so, and the hybrid hasn't tested any other charge. The valence-band top is the perfect cell's highest level, moved by r²SCAN's step from its k-point to the true top, and the gap of 5.4 eV is DD-RSH-CAM's by our DFT code. These values leave out spin–orbit coupling, which narrows the ground state's gap by 0.19 eV. DD-RSH-CAM's share of exact exchange falls from 100% at short range to 26% at long range, which is the inverse of the crystal's electronic permittivity, and is half way between at 0.4 Å. Where a band edge is made of f levels, DD-RSH-CAM's gap can be far too wide. In our tests of CeO₂ and ThO₂, whose f shells are empty, it is 5.0 and 7.3 eV, where HSE06 gives 3.6 and 6.1.", "The study in r²SCAN has these doubts. At a charge of +4, but for the move of the valence-band top to HSE06's, holes are bound hardly more deeply than in the perfect crystal, if at all, and may lie on the host. So that charge isn't counted. Whether a charge more positive than +2 is stable isn't known, since that turns on an energy that this method can't give. Whether a charge more negative than +1 is stable isn't known, since that turns on an energy that this method can't give. The hybrid ran only on its structures, so a level beside a charge of +4 isn't settled here either.", "As the Fermi level rises through the gap, the defect's charge seems to go from +4 to +2, then +1, then 0. (+4/+2) isn't settled, and came out 0.80 eV above the valence-band top and 4.58 eV below the conduction-band bottom. It takes more than one electron at once (negative U), and there the charge +3 lies 0.33 eV higher. (+2/+1) isn't settled: at a charge of +1, its electron might trap itself in so polar a crystal, and no distortion that would trap it was calculated. (+1/0) isn't settled: at a charge of +1, its electron might trap itself in so polar a crystal, and no distortion that would trap it was calculated. It isn't known whether the defect can turn negative.", "Counting from the valence-band top, the study from r²SCAN's energies, in HSE06's gap of 3.5 eV, has (+4/+2) at 0.28 eV; (+2/+1) not settled; (+1/0) not settled. That puts (+4/+2) 3.27 eV below HSE06's conduction-band bottom. Not all of that study's levels are settled.", "At a charge of +2, it has 5 O at 2.26 to 2.72 Å. At a charge of +4, it has 5 O at 2.27 to 2.77 Å, and one O atom has moved 1.0 Å away from it.", "At a charge of +4, DD-RSH-CAM leaves a force of 1.3 eV/Å, net of any in the perfect cell, on an atom, so that state might gain up to some tenths of an eV by relaxing.", "At a charge of +4 at least one starting structure didn't settle, or rearranged the whole cell, and is left out. Much of the conduction-band bottom lies on U, whose 5f levels r²SCAN misplaces, so the defect's levels are less sure than usual.", "The remaining notes are on the crystal's structure and ground state.", "The ground state's band edges weren't searched for again with spin–orbit coupling, so its gap with that may be too wide."], "on_the_method": {"known_error": "This sort of defect wasn't checked systematically, but donors' levels deeper than 0.1 eV were 0.4 eV from measured ones on average, and anion vacancies' 0.2 eV."}}, "run_times": {"this_property": ["Our DFT code, r²SCAN DFPT permittivity and Born charges with their ground state (48 atoms, 24 k-points, 96-point k-mesh for the field's response in a reduced basis): 16 min on 16 vCPUs (AMD EPYC).", "Our DFT code, RPA@r²SCAN dielectric matrix at one q-point with its ground state (48 atoms, 2 k-points, 3,385 empty bands, 100 eV screening cutoff): 4.9 min on 16 vCPUs (AMD EPYC).", "Our DFT code, DD-RSH-CAM single point (48 atoms, 8 k-points): 12 min on 32 vCPUs (Intel Xeon).", "Our DFT code, r²SCAN single point (48 atoms, 12 k-points): 48 s on 4 vCPUs (AMD EPYC).", "Our DFT code, HSE06 single point (48 atoms, 8 k-points): 4.3 min on 32 vCPUs (AMD EPYC).", "Our DFT code, r²SCAN single point with band energies (48 atoms, 45 k-points, bands at 4 k-points): 28 s on 16 vCPUs (AMD EPYC).", "Our DFT code, r²SCAN DFPT Γ-point phonons, permittivity and Born charges with their ground state (48 atoms, 24 k-points, 96-point k-mesh for the field's response in a reduced basis): 5.6 h on 16 vCPUs (AMD EPYC).", "pydefect, finite-size charge corrections, 23 runs: 2 to 8 s each on 4 vCPUs, summing to 77 s.", "Its runs, timed or not, include those on the perfect crystal, and the semilocal search for the defect's structures."]}}